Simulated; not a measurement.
{"formula": "ZnAl2SiO6", "space_group": "C2/c", "property": "electric field gradients and quadrupole couplings", "method": {"name": "r²SCAN", "program": "dft", "known_error": "In our tests on 74 crystals, 83 quadrupole couplings of various elements lay typically 10% from the measured ones, and within 25% four times in five, though small ones can be far off."}, "notes": ["The gradients are for atoms at rest. Vzz is the tensor's principal value of largest size. A coupling is the size of eQVzz/h, for the isotope's tabulated quadrupole moment Q (Stone, IAEA, INDC(NDS)-0833, 2021). A site's number counts its element's sites in the structure's order.", "The remaining notes are on the crystal's structure and ground state.", "The gap in r²SCAN is typically 20 to 30% too narrow, by our tests."], "values": {"sites": {"Zn": {"Vzz_1e21_V_per_m2": -6.57, "asymmetry": 0.25, "isotope": "67Zn", "quadrupole_coupling_size_MHz": 19.4, "highest_NQR_line_MHz": 5.75}, "Al": {"Vzz_1e21_V_per_m2": 2.54, "asymmetry": 0.41, "Vzz_axis": "at 80° to its shortest bond (to O)", "isotope": "27Al", "quadrupole_coupling_size_MHz": 9.02, "highest_NQR_line_MHz": 2.62}, "Si": {"Vzz_1e21_V_per_m2": -2.32, "asymmetry": 0.62}, "O1": {"Vzz_1e21_V_per_m2": -6.29, "asymmetry": 0.71, "isotope": "17O", "quadrupole_coupling_size_MHz": 3.9, "highest_NQR_line_MHz": 1.08}, "O2": {"Vzz_1e21_V_per_m2": 6.9, "asymmetry": 0.05, "isotope": "17O", "quadrupole_coupling_size_MHz": 4.27, "highest_NQR_line_MHz": 1.28}, "O3": {"Vzz_1e21_V_per_m2": -4.55, "asymmetry": 0.23, "isotope": "17O", "quadrupole_coupling_size_MHz": 2.82, "highest_NQR_line_MHz": 0.837}}}, "structure": {"cell": {"a": 10.868, "b": 11.058, "c": 5.59, "beta": 120.1}, "sites": [["Zn", "4e", 0, 0.1268, 0.25], ["Al", "8f", 0.2206, 0.0802, 0.1614], ["Si", "4e", 0, 0.7224, 0.25], ["O", "8f", 0.0774, 0.189, 0.0237], ["O", "8f", 0.1176, 0.3537, 0.7257], ["O", "8f", 0.1794, 0.0314, 0.4126]], "relaxed_in": "r²SCAN", "starting_structure": "a calculated one from the Alexandria database"}, "ground_state": {"method": "r²SCAN", "program": "dft", "energy_above_hull_meV_per_atom": 102, "magnetic_order": "none"}, "notes_on_the_results": {"notes": ["By Löwdin's projections, Al's p orbital along the axis of Vzz holds 0.36 electrons, and the two across it 0.40 each on average. These counts move charge from anions to cations, so they compare only between sites with like neighbours, and to about 0.03 electron. In our tests an imbalance of under 0.2 electron followed the gradient poorly."]}, "run_times": {"this_property": ["r²SCAN single point with electric field gradients (20 atoms, 144 k-points): 8 s on 16 vCPUs (AMD EPYC).", "r²SCAN single point (20 atoms, 144 k-points): 11 s on 16 vCPUs (AMD EPYC).", "Together these used 5.1 vCPU-minutes."]}}